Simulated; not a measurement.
{"material": "amorphous SiO₂/largely crystalline HfO₂ with an oxide layer of 50% Be and 50% Ra", "family": "dipole layers between amorphous silica and largely crystalline hafnia", "design": {"dopant": "Ra", "codopant": "Be", "share": 50}, "added_cations_1e14_per_cm2": {"Be": 3.63, "Ra": 3.63}, "method": "Learned potentials made this structure. NEP89 quenched the two films, and PET-MAD relaxed them, and then, with every mass set to 25 u, melted the middle of the stack at 5000 K, held it at 3200 K for 4.5 ps, cooled it to 1400 K in 9 ps and then to 100 K, and relaxed it. r²SCAN at 500 eV (PAW, Γ point, dipole correction) then relaxed it for up to 12 steps, towards 0.12 eV/Å. Atoms tagged 0 stayed where the potentials put them, and those tagged 2 moved as one body. The undoped stacks' and crystalline oxides' values were calculated beforehand in the DFT code, with the same PAW files. A threshold shift is the vacuum step of a blank, which is the same stack with a layer of HfO₂, less this stack's.", "check_against_measurements": "This method missed its check: for six elements, differences between mean shifts were 0.32 V off, where 0.25 was allowed and predicting no change gives 0.44. That supports a large change's direction, and not its size. The other quantities are unchecked. No measured shift was compared for Be. No measured shift was compared for Ra.", "limits": "There is no silicon channel, gate metal or fixed charge, and the layer was put at the interface by hand. The potentials have no explicit long-range electrostatics. PET-MAD's energies favour large dipoles more than r²SCAN's do, so it probably exaggerates differences between layers. The slab's free faces can set its gap. The melt's height is fixed by an assumed volume for each oxide, which the added thickness mostly repeats.", "note": "This is one small glass. Its step scatters from glass to glass by 0.6 to 1.2 V, depending on the layer, so only the mean of many is a prediction. A state's shares are as the DFT code divides it among the atoms, and another division would give other shares.", "zero_of_the_shifts": "The blank only adds HfO₂ to HfO₂, which should shift nothing, yet its vacuum step lies 0.26 ± 0.05 V from that of the stack with no layer, for an unknown cause. So the zero of these shifts is unsure by about that much, and those from the blank were mostly more negative than the measured ones.", "threshold_shift_of_all_cells_V": {"mean": -0.628, "standard_error": 0.077, "cells": 128, "mean_from_the_stack_with_no_layer": -0.363}, "r2SCAN": {"vacuum_step_hafnia_less_silica_eV": -1.078, "slab_gap_eV": 2.791, "highest_filled_state_shares": {"O": 0.93, "Si": 0.01, "Hf": 0.0, "Ra": 0.03, "Be": 0.03}, "lowest_empty_state_shares": {"O": 0.39, "Si": 0.0, "Hf": 0.61, "Ra": 0.0, "Be": 0.0}, "threshold_shift_V": 0.282, "largest_force_left_eV_per_angstrom": 0.706, "dopants": {"Be": {"effective_coordination_number": 2.7, "oxygen_bond_angstrom": 1.54, "share_of_its_oxygens_on_Si": 0.64, "share_of_its_oxygens_on_Hf": 0.27}, "Ra": {"effective_coordination_number": 5.75, "oxygen_bond_angstrom": 2.795, "share_of_its_oxygens_on_Si": 0.36, "share_of_its_oxygens_on_Hf": 0.59}}, "Si_O_Si_bridges": 44, "oxygens_on_one_Si": 9, "O_O_bonds": 0}, "structure_from_the_learned_potentials": {"cell_angstrom": [10.5, 10.5, 29.0], "elements": "O Si O O Si O O O Si O O O Si Si O O Si O O Si Si Si O O O O O O O Si Si O O Si O Si Si O Si O O O O O O O Si O O Si O Si O Si O Si O O O Si O O O Si O O Si Si O O O O O O Hf O O Hf O Hf O Hf O O Hf O O O O O O Hf O O Hf Hf O O Hf O Hf O O O O O O Hf Hf Hf O Hf O Hf Hf O Hf O O O O Hf O O O Hf Hf O O Hf O O O Hf O O Hf O O O Hf O O O Ra Ra O O Be Ra Be O Be Ra O O O O Be O", "tags": "1110100111100111100000000110110111001101000010001111101001101001000010112221222212112121221121211111221121111122211211221122122112221211122212211111111111111111", "positions_angstrom": [[8.724, 7.273, 12.961], [0.657, 0.09, 13.396], [5.931, 6.094, 9.321], [5.727, 4.44, 7.441], [4.81, 8.539, 11.694], [9.86, 3.636, 6.041], [4.069, 10.345, 7.78], [7.688, 7.825, 10.462], [2.076, 10.182, 15.975], [6.829, 3.73, 9.744], [6.066, 7.603, 12.339], [3.89, 1.062, 5.438], [5.192, 7.603, 6.226], [6.654, 0.325, 12.232], [0.911, 4.864, 10.175], [3.146, 5.91, 9.387], [1.521, 6.177, 9.476], [2.062, 2.992, 5.79], [9.553, 6.292, 6.199], [6.739, 4.906, 8.599], [4.602, 10.347, 6.235], [10.162, 10.208, 6.667], [0.714, 2.523, 7.978], [4.682, 3.587, 5.353], [3.867, 2.398, 7.696], [3.185, 0.839, 16.135], [9.895, 0.982, 12.985], [0.279, 1.008, 5.87], [5.847, 1.405, 9.067], [8.592, 8.696, 9.464], [3.622, 2.554, 6.076], [1.149, 7.468, 10.431], [2.68, 8.842, 15.361], [7.63, 8.018, 12.053], [6.201, 0.14, 6.402], [4.479, 6.776, 9.069], [0.699, 8.919, 11.02], [0.414, 1.559, 10.504], [4.22, 1.172, 8.722], [3.347, 1.243, 10.046], [7.399, 4.626, 5.465], [4.439, 8.884, 5.528], [8.222, 4.952, 7.912], [5.248, 6.187, 5.431], [2.203, 2.888, 11.465], [1.017, 6.368, 7.907], [5.783, 4.693, 5.849], [9.318, 7.638, 8.535], [1.584, 5.11, 12.78], [1.1, 4.1, 11.641], [1.77, 10.023, 10.63], [2.074, 1.185, 11.097], [6.341, 0.874, 13.675], [8.778, 4.847, 6.366], [5.374, 10.059, 11.548], [7.301, 9.563, 6.905], [8.658, 9.953, 6.126], [8.725, 2.031, 9.166], [3.618, 8.354, 12.743], [10.303, 7.266, 7.291], [7.274, 1.467, 11.236], [10.142, 0.188, 8.221], [4.367, 7.405, 7.596], [7.161, 2.122, 9.738], [7.586, 9.566, 8.508], [0.325, 8.695, 6.637], [10.347, 1.604, 8.989], [0.586, 2.57, 6.362], [10.127, 3.502, 12.075], [6.732, 8.081, 6.502], [9.722, 9.336, 10.441], [4.452, 7.933, 10.231], [8.81, 9.352, 21.632], [5.31, 6.629, 21.832], [1.811, 8.104, 23.217], [1.435, 5.183, 17.894], [3.552, 1.708, 23.641], [0.057, 0.267, 22.111], [5.304, 4.1, 21.635], [0.057, 5.516, 22.118], [7.069, 3.172, 14.912], [5.312, 8.103, 23.222], [3.436, 8.108, 19.175], [8.89, 2.408, 17.894], [7.058, 0.265, 22.118], [8.87, 5.034, 17.99], [7.056, 1.705, 23.646], [3.62, 2.726, 19.558], [0.06, 9.399, 23.584], [1.808, 6.629, 21.829], [0.112, 0.029, 19.948], [8.737, 3.723, 19.548], [1.807, 1.38, 21.825], [6.013, 7.89, 18.324], [8.804, 2.852, 23.222], [1.904, 9.246, 19.513], [10.49, 5.27, 20.037], [8.947, 10.412, 17.982], [5.154, 9.207, 19.491], [10.268, 7.067, 15.064], [1.805, 2.851, 23.218], [7.064, 9.399, 23.594], [0.051, 2.741, 19.799], [7.024, 5.801, 16.168], [3.56, 6.959, 23.641], [1.509, 10.067, 17.593], [3.465, 0.109, 19.869], [5.238, 3.901, 19.553], [7.165, 1.127, 18.046], [1.882, 3.907, 19.475], [0.057, 1.704, 23.642], [3.558, 5.516, 22.116], [8.809, 6.63, 21.83], [5.844, 4.121, 16.103], [3.73, 1.41, 17.961], [8.807, 1.382, 21.829], [10.38, 6.304, 18.387], [7.094, 5.256, 19.962], [3.562, 9.401, 23.593], [0.062, 6.957, 23.646], [1.77, 2.312, 17.976], [8.975, 9.18, 19.5], [5.316, 9.35, 21.636], [5.308, 1.378, 21.832], [3.514, 5.158, 20.017], [8.811, 8.103, 23.219], [7.057, 5.515, 22.12], [7.129, 10.187, 19.865], [5.292, 0.059, 18.049], [3.557, 0.266, 22.115], [7.048, 4.147, 23.596], [1.814, 9.35, 21.632], [6.98, 2.648, 19.592], [5.304, 2.853, 23.221], [7.148, 0.817, 16.141], [0.333, 7.984, 19.433], [7.093, 6.25, 18.117], [8.799, 4.102, 21.638], [7.062, 6.955, 23.647], [1.805, 4.1, 21.635], [0.045, 1.346, 18.336], [0.05, 4.147, 23.592], [3.553, 4.15, 23.593], [8.652, 7.601, 18.303], [7.084, 8.664, 15.385], [3.414, 6.672, 16.801], [4.24, 4.584, 15.233], [4.876, 7.634, 14.952], [9.998, 2.007, 11.89], [4.114, 5.313, 12.819], [3.769, 8.408, 14.299], [0.452, 8.981, 12.752], [6.924, 1.631, 14.855], [9.54, 4.658, 14.56], [0.787, 0.063, 15.025], [1.981, 0.744, 12.716], [7.734, 9.596, 12.465], [5.355, 2.596, 17.543], [10.061, 7.703, 13.738], [5.369, 5.109, 17.975]]}, "structure_after_r2SCAN": {"cell_angstrom": [10.5, 10.5, 29.0], "elements": "O Si O O Si O O O Si O O O Si Si O O Si O O Si Si Si O O O O O O O Si Si O O Si O Si Si O Si O O O O O O O Si O O Si O Si O Si O Si O O O Si O O O Si O O Si Si O O O O O O Hf O O Hf O Hf O Hf O O Hf O O O O O O Hf O O Hf Hf O O Hf O Hf O O O O O O Hf Hf Hf O Hf O Hf Hf O Hf O O O O Hf O O O Hf Hf O O Hf O O O Hf O O Hf O O O Hf O O O Ra Ra O O Be Ra Be O Be Ra O O O O Be O", "tags": "1110100111100111100000000110110111001101000010001111101001101001000010112221222212112121221121211111221121111122211211221122122112221211122212211111111111111111", "positions_angstrom": [[8.816, 7.36, 13.086], [0.591, 0.24, 13.325], [5.93, 6.086, 9.314], [5.727, 4.44, 7.441], [4.884, 8.509, 11.66], [9.86, 3.636, 6.041], [4.069, 10.345, 7.78], [7.799, 7.788, 10.532], [2.215, 10.712, 15.597], [6.829, 3.717, 9.726], [6.106, 7.553, 12.32], [3.89, 1.062, 5.438], [5.192, 7.603, 6.226], [6.692, 0.318, 12.1], [0.818, 4.944, 10.137], [3.136, 5.914, 9.409], [1.504, 6.227, 9.476], [2.062, 2.992, 5.79], [9.553, 6.292, 6.199], [6.739, 4.906, 8.599], [4.602, 10.347, 6.235], [10.162, 10.208, 6.667], [0.714, 2.523, 7.978], [4.682, 3.587, 5.353], [3.867, 2.398, 7.696], [3.312, 1.379, 15.612], [9.774, 1.004, 12.862], [0.279, 1.008, 5.87], [5.848, 1.41, 9.036], [8.607, 8.695, 9.483], [3.622, 2.554, 6.076], [1.178, 7.535, 10.418], [2.623, 9.336, 14.932], [7.669, 8.004, 12.133], [6.201, 0.14, 6.402], [4.479, 6.776, 9.069], [0.721, 8.978, 11.033], [0.36, 1.554, 10.492], [4.22, 1.172, 8.722], [3.362, 1.316, 10.054], [7.399, 4.626, 5.465], [4.439, 8.884, 5.528], [8.222, 4.952, 7.912], [5.248, 6.187, 5.431], [2.086, 2.983, 11.356], [1.017, 6.368, 7.907], [5.783, 4.693, 5.849], [9.318, 7.638, 8.535], [1.371, 5.119, 12.761], [0.918, 4.148, 11.588], [1.77, 10.096, 10.609], [2.039, 1.263, 11.053], [6.291, 1.016, 13.442], [8.778, 4.847, 6.366], [5.473, 10.014, 11.385], [7.301, 9.563, 6.905], [8.658, 9.953, 6.126], [8.73, 2.07, 9.046], [3.637, 8.451, 12.631], [10.303, 7.266, 7.291], [7.407, 1.41, 11.107], [10.142, 0.188, 8.221], [4.367, 7.405, 7.596], [7.191, 2.118, 9.656], [7.586, 9.566, 8.508], [0.325, 8.695, 6.637], [10.347, 1.604, 8.989], [0.586, 2.57, 6.362], [9.946, 3.508, 11.894], [6.732, 8.081, 6.502], [9.749, 9.372, 10.423], [4.486, 7.924, 10.198], [8.964, 9.819, 21.099], [5.464, 7.096, 21.298], [1.965, 8.57, 22.684], [1.613, 5.72, 17.334], [3.706, 2.174, 23.107], [0.211, 0.734, 21.577], [5.457, 4.567, 21.101], [0.211, 5.983, 21.584], [6.696, 3.662, 14.066], [5.466, 8.569, 22.688], [3.64, 8.594, 18.767], [9.116, 2.949, 17.434], [7.212, 0.732, 21.585], [9.026, 5.538, 17.349], [7.21, 2.172, 23.113], [3.701, 3.224, 19.06], [0.214, 9.865, 23.051], [1.962, 7.096, 21.296], [0.275, 0.473, 19.451], [9.004, 4.339, 19.011], [1.961, 1.846, 21.292], [6.162, 8.346, 17.846], [8.958, 3.319, 22.688], [2.075, 9.658, 19.045], [10.617, 5.786, 19.426], [9.07, 10.934, 17.487], [5.341, 9.705, 18.962], [10.373, 7.423, 15.352], [1.958, 3.318, 22.685], [7.217, 9.866, 23.061], [0.232, 3.212, 19.362], [7.114, 6.128, 15.622], [3.714, 7.426, 23.107], [1.854, 10.674, 17.247], [3.641, 0.597, 19.37], [5.339, 4.369, 19.023], [7.312, 1.732, 17.629], [1.963, 4.512, 18.915], [0.21, 2.171, 23.109], [3.712, 5.983, 21.582], [8.963, 7.096, 21.297], [5.809, 4.564, 15.604], [3.801, 1.869, 17.529], [8.961, 1.849, 21.295], [10.513, 6.912, 17.359], [7.282, 5.785, 19.43], [3.716, 9.868, 23.059], [0.215, 7.423, 23.112], [1.877, 2.881, 17.435], [9.157, 9.655, 18.958], [5.469, 9.816, 21.102], [5.462, 1.845, 21.299], [3.656, 5.659, 19.499], [8.965, 8.57, 22.685], [7.211, 5.981, 21.586], [7.296, 10.686, 19.379], [5.481, 0.58, 17.536], [3.711, 0.732, 21.582], [7.202, 4.614, 23.062], [1.968, 9.817, 21.098], [7.158, 3.215, 19.067], [5.458, 3.32, 22.687], [7.351, 1.723, 15.703], [0.536, 8.497, 18.575], [7.221, 6.685, 17.556], [8.952, 4.568, 21.104], [7.216, 7.422, 23.113], [1.958, 4.567, 21.102], [0.219, 1.878, 17.889], [0.204, 4.614, 23.058], [3.707, 4.617, 23.059], [8.71, 8.088, 17.838], [7.331, 9.486, 15.305], [3.628, 7.245, 16.375], [4.234, 5.155, 14.825], [5.1, 8.779, 14.815], [9.82, 2.015, 11.76], [4.035, 5.002, 12.344], [3.887, 9.012, 14.058], [0.468, 9.098, 12.766], [6.786, 2.145, 14.346], [9.297, 4.735, 14.341], [0.716, 0.497, 14.936], [1.934, 0.88, 12.668], [7.748, 9.61, 12.455], [5.406, 3.095, 17.114], [10.104, 7.836, 13.896], [5.484, 5.596, 17.488]]}, "run_times": ["melt and quench of 2 cells with the learned potential PET-MAD, 64 runs (160 atoms): 2,158 to 6,108 s each on 4 vCPUs (AMD EPYC, Intel Xeon).", "r²SCAN relaxation, 128 runs (160 atoms): 242 to 1,417 s each on 16 vCPUs (AMD EPYC, Intel Xeon).", "HSE06 single point, 4 runs (160 atoms): 644 to 973 s each on 16 vCPUs (AMD EPYC, Intel Xeon)."]}